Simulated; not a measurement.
{"formula": "C11H11N5O7", "space_group": "P-1", "property": "Bader charges", "method": {"name": "r²SCAN+rVV10, with Bader's analysis of the density", "program": "our DFT code", "known_error": "In our tests on over 100 crystals, our DFT code's and VASP's mean charges of an element differed by 0.01 e in the median, and by about 0.3 e at most, in perchlorates, where our DFT code's match a calculation with all the electrons."}, "notes": ["Sites are numbered by element in the order of the structure's list, and are given only where an element's atoms differ by 0.05 e or more.", "A Bader charge is not an oxidation state: in a salt it's usually smaller, and in an alloy it also counts how the atoms share the space.", "Our own script averages the atoms' charges, and gives any maximum of the density on a bond between two like atoms of a non-metal or metalloid to those atoms."], "caution": "The crystal's structure or ground state is in some doubt; see the notes after the results.", "values": {"mean_charges_e": {"C": 0.41, "H": 0.13, "O": -0.6, "N": -0.34}, "charges_of_unlike_sites_e": {"C1": 0.29, "C2": 1.07, "C3": 0.32, "C4": 0.4, "C5": 0.4, "C6": 1.08, "C7": 0.27, "C8": 0.25, "C9": 0.03, "C10": 0.03, "C11": 0.31, "H1": 0.09, "H2": 0.24, "H3": 0.13, "H4": 0.1, "H5": 0.09, "H6": 0.07, "H7": 0.08, "H8": 0.18, "H9": 0.17, "H10": 0.17, "H11": 0.15, "O1": -0.51, "O2": -1.2, "O3": -0.52, "O4": -0.47, "O5": -0.52, "O6": -0.5, "O7": -0.5, "N1": -1.35, "N2": -1.35, "N3": 0.33, "N4": 0.35, "N5": 0.31}, "mean_basin_volumes_Å3": {"C": 8.9, "H": 5.7, "O": 16.1, "N": 8.6}}, "structure": {"cell": {"a": 6.921, "b": 9.456, "c": 10.212, "alpha": 79.78, "beta": 81.69, "gamma": 85.36}, "sites": [["C", "2i", 0.0343, 0.4469, 0.3627], ["C", "2i", 0.0607, 0.2809, 0.1986], ["C", "2i", 0.1271, 0.1651, 0.9962], ["C", "2i", 0.2012, 0.4866, 0.1237], ["C", "2i", 0.2287, 0.4075, 0.0226], ["C", "2i", 0.2379, 0.9619, 0.4628], ["C", "2i", 0.2754, 0.0951, 0.5077], ["C", "2i", 0.3352, 0.955, 0.3259], ["C", "2i", 0.3927, 0.1981, 0.4313], ["C", "2i", 0.4463, 0.0607, 0.2489], ["C", "2i", 0.4764, 0.1812, 0.3028], ["H", "2i", 0.0071, 0.1914, 0.9361], ["H", "2i", 0.0154, 0.805, 0.7347], ["H", "2i", 0.0474, 0.6391, 0.5738], ["H", "2i", 0.0571, 0.4538, 0.6501], ["H", "2i", 0.1021, 0.0654, 0.0663], ["H", "2i", 0.1633, 0.4654, 0.4056], ["H", "2i", 0.2637, 0.1544, 0.9303], ["H", "2i", 0.2472, 0.5916, 0.1285], ["H", "2i", 0.2996, 0.432, 0.9208], ["H", "2i", 0.4227, 0.2908, 0.472], ["H", "2i", 0.5137, 0.0497, 0.1485], ["O", "2i", 0.0997, 0.0317, 0.7183], ["O", "2i", 0.1361, 0.867, 0.5299], ["O", "2i", 0.2249, 0.2396, 0.6696], ["O", "2i", 0.2848, 0.7146, 0.3407], ["O", "2i", 0.3431, 0.8422, 0.1426], ["O", "2i", 0.324, 0.73, 0.8877], ["O", "2i", 0.3814, 0.6024, 0.7275], ["N", "2i", 0.0964, 0.4052, 0.2319], ["N", "2i", 0.1409, 0.2799, 0.0718], ["N", "2i", 0.194, 0.1234, 0.6393], ["N", "2i", 0.319, 0.829, 0.2665], ["N", "2i", 0.4022, 0.7103, 0.7755]], "relaxed_in": "r²SCAN+rVV10", "starting_structure": "a measured one from the Crystallography Open Database"}, "ground_state": {"method": "r²SCAN+rVV10", "program": "our DFT code", "energy_above_hull_meV_per_atom": 494, "magnetic_order": "none"}, "notes_on_the_results": {"notes": ["The basins leave out 3% of the cell, where the density is under 0.001 electrons per bohr³.", "The remaining notes are on the crystal's structure and ground state.", "Its volume ends 6% smaller than in the measured structure from which it began. The calculation leaves out thermal and zero-point expansion.", "In our tests on crystals of molecules, so narrow a gap in r²SCAN+rVV10 was typically 25 to 40% narrower than HSE06's, which may itself be too narrow."]}, "run_times": {"this_property": ["Our DFT code, r²SCAN+rVV10 single point with Bader charges (68 atoms, 64 k-points): 29 s on 16 vCPUs (AMD EPYC)."]}}